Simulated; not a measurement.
{"formula": "AgBiCr4O14", "space_group": "I4", "property": "vacancy", "of": {"defect": "Cr vacancy", "charge": 0}, "method": {"name": "r²SCAN supercell, relaxed in a fixed cell", "program": "dft", "known_error": "In 25 pure metals the vacancy's energy was 0.3 eV from the measured one on average and up to 1.1 eV off, and five vacancies other than O's in compounds with a gap were 0.2 to 1.1 eV too low; no alloy or metallic compound was checked, and of magnetic compounds only two oxides, whose O vacancies were 0.3 and 0.9 eV too high."}, "notes": ["Only the neutral defect was calculated, though in a crystal with a gap a charged one may cost less.", "The values leave out spin–orbit coupling.", "The remaining notes are on the crystal's structure and ground state.", "With spin–orbit coupling a gap in r²SCAN is usually too narrow, so it needn't be nearer the real one than the gap without."], "values": {"formation_energy_with_its_atom_put_in_its_element_eV": null, "element_as": null, "change_of_net_moment_muB": null}, "structure": {"cell": {"a": 8.537, "c": 8.056}, "sites": [["Ag", "2a", 0, 0, -0.0075], ["Bi", "2a", 0, 0, 0.4107], ["Cr", "8c", 0.1205, 0.3379, 0.7104], ["O", "4b", 0, 0.5, 0.1861], ["O", "8c", 0.0724, 0.246, 0.8743], ["O", "8c", 0.0991, 0.2256, 0.5491], ["O", "8c", 0.1031, 0.8015, 0.2227]], "relaxed_in": "r²SCAN", "starting_structure": "a measured one from the Crystallography Open Database"}, "ground_state": {"method": "r²SCAN", "program": "dft", "energy_above_hull_meV_per_atom": 0, "magnetic_order": "none"}, "notes_on_the_results": {"notes": ["Its energy isn't settled. Of the 37 atoms over 5.1 Å away, it moves 2 by more than the 0.5 Å that is allowed. The largest such move is O's 0.56 Å, so the supercell may be too small for it, or the crystal unstable. In a supercell of 80 atoms that repeats every 11.7 Å, the calculation gave 8.87 eV for the vacancy, against antiferromagnetic bcc Cr (space group Im-3m). The cell's net moment changed by 2.00 μB. A lone vacancy's energy in this crystal may be very different, so nothing here counts as a value. A learned potential (PET-OMat) gave DFT its first guess. Eight further starting structures for DFT had a new bond between two of the vacancy's anions, or one anion moved into the empty site. Those gave no clearly lower form.", "The remaining notes are on the crystal's structure and ground state.", "Without spin–orbit coupling, a wide gap in r²SCAN of an oxide of Bi is typically within about 10% of the measured edge of absorption."]}, "run_times": {"this_property": ["The learned potential PET-OMat, relaxations of a supercell with a vacancy (79 atoms, 1 defect position): 4.4 min on 16 vCPUs (Intel Xeon).", "r²SCAN relaxation in a fixed cell, 13 runs (2×2×2 k-mesh): from 61 s (80 atoms, 10 steps) to 5.9 min (79 atoms, 40 steps) on 16 vCPUs (AMD EPYC), summing to 37 min.", "r²SCAN single point, 27 runs: from 41 s to 3.8 min (both of those: 79 atoms, 2×2×2 k-mesh, spin-polarised) on 16 vCPUs (AMD EPYC), summing to 41 min.", "r²SCAN single point, 2 runs (20 atoms): 11 s (32 k-points) and 14 s (4×4×4 k-mesh) on 4 vCPUs (AMD EPYC).", "Together these used 22 vCPU-hours.", "Its runs, timed or not, include those on the perfect crystal, but not any shared ones behind its element's energy."]}}